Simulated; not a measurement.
{"material": "amorphous Al₀.₉Si₀.₁O₁.₅₅ on monolayer WS₂", "family": "amorphous insulators on monolayer channels", "design": {"channel": "WS2", "host": "Al", "guest": "Si", "share": 0.1, "nitrogen": 0}, "what": "one periodic stack of amorphous Al₀.₉Si₀.₁O₁.₅₅ and monolayer WS₂, with two interfaces", "formula": "Al48W12H8O86S24Si5", "method": "A stack is periodic, with one perfect trigonal prismatic sheet of 12 formula units between the two faces of a film of the insulator. The film was melted and quenched alone by the learned potential PET-MAD, with every mass set to 25 u, and four hydrogens on each face, which extra anions balance (two H₂O in an oxide). Restraints kept it within 21 Å, the anions apart, and each hydrogen on an anion near its face. That potential, with D3's dispersion, laid the sheet on the film and set the stack's height. Then r²SCAN+rVV10 relaxed its atoms for up to about eight steps at Γ, and r²SCAN at one other k-point lined up the sheet and the film's middle by the potentials at their atoms. The insulator's edges are medians over 6 cells of the glass alone, which PET-MAD quenched and r²SCAN relaxed. They are from PBE0 with 1/ε∞ of exact exchange, in one snapshot of PET-MAD's zero-point and 300 K vibrations. The sheet is cut from the 2H crystal, as r²SCAN+rVV10 relaxes that. Its edges are the free sheet's in HSE06, each moved as spin–orbit coupling moves r²SCAN's. The code is our DFT code, but for the crystal, the spin–orbit shifts and the glass's ε∞, which are VASP's.", "check_against_measurements": {"summary": "This method failed its check, against 20 barriers for holes by photoemission on MoS₂ and WS₂ of one or more layers. A change of insulator was 1.31 eV off (root mean square), where 0.5 was allowed and predicting no change gives 1.28. The values were 1.0 eV off, and the worst, one each of TiO₂ and ZnO, 2.5 eV. Three changes of channel on silica were 0.95 eV off, against 0.57. Six conduction edges by internal photoemission were from 0.4 eV too low to 1.4 eV too high. These figures are from before hydrogen was tethered to the anions in the melt. The channel's gap, which the barrier for electrons subtracts, is unchecked, as are the density, the permittivity and the bonds.", "properties": {}}, "caveats": ["The barriers rest on the dipoles of the film's faces, which the potential and the assumed amount of hydrogen set, and the standard errors leave that out. The potential feels no long-range field, and nothing keeps a film unpolarised. So a stack's barriers are for the film's middle, between faces whose own can differ by 2 eV. An insulator that is grown on a sheet may meet it quite differently, and its screening of the sheet's gap isn't included.", "A stack has a gap if r²SCAN gives it over 0.3 eV at its one k-point. The others are averaged in, and the mean is unsound if they are the majority.", "By our own rule, a cell is partly crystallised if its cations' strongest Bragg peak is over half a perfect crystal's. Glassy ones have 0.15 to 0.4 of it, and some lie between.", "The hybrid's gaps of these glasses can miss those of real films by about 2 eV either way. Silica's is 9.9 eV against a measured 8.9 (Afanas'ev and Stesmans, 2000).", "The quick quench leaves defects in some films, such as molecules of water, or silicon with under four anions."], "against_photoemission": "This very pair wasn't compared. In the check's Al₂O₃ on monolayer WS₂, the barrier for holes is 0.32 eV above one group's measured value. This design may miss by another amount.", "this_stack": {"electron_barrier_ev": 1.22, "hole_barrier_ev": 4.188, "r2scan_gap_at_one_k_point_ev": 2.489}, "mean_of_all_stacks": {"electron_barrier_ev": 1.955, "hole_barrier_ev": 3.457, "percent_with_a_gap": 93.75}, "partly_crystallised": false, "strongest_bragg_peak_of_the_cations": 0.245, "closest_pair_across_without_hydrogen": {"atoms": "S–O", "angstrom": 2.88}, "hydrogens_on_no_anion": 0, "oxygens_with_two_or_more_hydrogens": 1, "silicons_with_under_four_anions": 0, "quench_ps": 13.8, "structure_from_learned_potential": {"lattice_angstrom": [[10.97, 0.0, 0.0], [-5.485, 9.5, 0.0], [0.0, 0.0, 27.378]], "sites_fractional": [["W", 0.1725, 0.6691, 0.054], ["S", 0.8389, 0.3347, 0.9969], ["S", 0.8393, 0.337, 0.111], ["W", 0.3391, 0.0033, 0.0538], ["S", 0.0064, 0.6687, 0.9965], ["S", 0.0036, 0.6681, 0.1098], ["W", 0.1722, 0.1699, 0.0534], ["S", 0.8386, 0.8354, 0.9967], ["S", 0.8395, 0.8357, 0.1108], ["W", 0.3397, 0.5031, 0.0548], ["S", 0.0052, 0.1701, 0.9966], ["S", 0.0057, 0.1692, 0.1108], ["W", 0.5062, 0.8362, 0.0542], ["S", 0.1741, 0.5031, 0.9981], ["S", 0.1715, 0.503, 0.1116], ["W", 0.5053, 0.3357, 0.0539], ["S", 0.1726, 0.0026, 0.9964], ["S", 0.1716, 0.0033, 0.11], ["W", 0.6719, 0.6694, 0.054], ["S", 0.3392, 0.3373, 0.997], ["S", 0.3387, 0.335, 0.1112], ["W", 0.839, 0.0025, 0.0538], ["S", 0.505, 0.6691, 0.9973], ["S", 0.5069, 0.6702, 0.1115], ["W", 0.6723, 0.1692, 0.054], ["S", 0.3393, 0.8362, 0.9972], ["S", 0.3387, 0.8366, 0.1108], ["W", 0.8384, 0.5012, 0.0531], ["S", 0.5059, 0.1693, 0.9969], ["S", 0.5051, 0.1693, 0.111], ["W", 0.0054, 0.8359, 0.0534], ["S", 0.6718, 0.5028, 0.9967], ["S", 0.6733, 0.5028, 0.1104], ["W", 0.0056, 0.3359, 0.054], ["S", 0.6721, 0.0026, 0.9968], ["S", 0.6731, 0.0031, 0.1111], ["O", 0.135, 0.4069, 0.8281], ["Al", 0.3416, 0.0554, 0.3442], ["Al", 0.6743, 0.5856, 0.4432], ["O", 0.0425, 0.684, 0.2941], ["O", 0.7642, 0.3068, 0.5456], ["O", 0.0566, 0.9216, 0.4595], ["O", 0.5912, 0.405, 0.7902], ["Al", 0.4451, 0.8319, 0.3881], ["Al", 0.151, 0.0695, 0.4965], ["Al", 0.532, 0.9514, 0.8015], ["Si", 0.0224, 0.9323, 0.5901], ["O", 0.4714, 0.5832, 0.5929], ["Al", 0.9368, 0.2744, 0.2956], ["O", 0.4882, 0.2527, 0.5613], ["O", 0.5025, 0.5504, 0.8221], ["O", 0.4434, 0.6898, 0.4288], ["Al", 0.8439, 0.3691, 0.6676], ["Al", 0.4487, 0.6229, 0.7738], ["O", 0.3175, 0.4412, 0.7567], ["O", 0.243, 0.1589, 0.3235], ["O", 0.6094, 0.9028, 0.602], ["O", 0.1923, 0.53, 0.4375], ["O", 0.3125, 0.1035, 0.4689], ["O", 0.4442, 0.2342, 0.3768], ["Al", 0.9825, 0.6275, 0.4529], ["Al", 0.9309, 0.502, 0.2944], ["O", 0.3864, 0.8849, 0.441], ["O", 0.9134, 0.4369, 0.8199], ["Al", 0.0594, 0.0603, 0.3134], ["Al", 0.3046, 0.709, 0.4691], ["O", 0.2248, 0.3257, 0.5848], ["Al", 0.0749, 0.9964, 0.6957], ["O", 0.1323, 0.2135, 0.4944], ["O", 0.6307, 0.907, 0.3709], ["O", 0.0562, 0.2083, 0.2835], ["O", 0.0006, 0.9185, 0.2694], ["Si", 0.1486, 0.5801, 0.6797], ["Al", 0.749, 0.3268, 0.4287], ["O", 0.0783, 0.1552, 0.6881], ["Al", 0.9564, 0.8432, 0.4072], ["Al", 0.6519, 0.2974, 0.7637], ["O", 0.244, 0.9235, 0.2992], ["O", 0.9484, 0.898, 0.7394], ["O", 0.4741, 0.0015, 0.3499], ["O", 0.9173, 0.4455, 0.4548], ["O", 0.2358, 0.7242, 0.8852], ["O", 0.7023, 0.2538, 0.3685], ["Al", 0.8091, 0.1466, 0.8005], ["O", 0.8031, 0.1155, 0.3143], ["Al", 0.7501, 0.9051, 0.6321], ["O", 0.2227, 0.9879, 0.716], ["O", 0.7247, 0.7398, 0.6453], ["O", 0.371, 0.1034, 0.6394], ["O", 0.677, 0.3305, 0.6413], ["O", 0.3789, 0.9605, 0.78], ["O", 0.6573, 0.5755, 0.2234], ["O", 0.8306, 0.6016, 0.7616], ["Si", 0.9297, 0.1507, 0.6962], ["Al", 0.7837, 0.6666, 0.5344], ["Al", 0.9492, 0.7736, 0.7799], ["O", 0.0269, 0.4524, 0.9084], ["O", 0.7071, 0.4653, 0.4064], ["Al", 0.4485, 0.2624, 0.4431], ["O", 0.9464, 0.9619, 0.3624], ["O", 0.2505, 0.5264, 0.6598], ["O", 0.5924, 0.2599, 0.4656], ["O", 0.631, 0.6515, 0.5036], ["O", 0.104, 0.5171, 0.7377], ["Al", 0.7669, 0.863, 0.7546], ["O", 0.5026, 0.2135, 0.7236], ["O", 0.3998, 0.7512, 0.7758], ["O", 0.7973, 0.9852, 0.6955], ["Si", 0.9906, 0.3764, 0.8554], ["O", 0.5055, 0.9154, 0.8638], ["Al", 0.6292, 0.1631, 0.5082], ["Al", 0.1758, 0.5168, 0.373], ["O", 0.7057, 0.9621, 0.7881], ["O", 0.214, 0.9364, 0.3858], ["Al", 0.6101, 0.5778, 0.6252], ["O", 0.2653, 0.7039, 0.3586], ["O", 0.327, 0.4733, 0.5034], ["O", 0.9366, 0.7986, 0.5566], ["O", 0.9993, 0.5302, 0.6542], ["O", 0.4716, 0.4154, 0.6545], ["O", 0.8852, 0.2072, 0.8568], ["O", 0.8322, 0.6212, 0.4797], ["O", 0.9174, 0.3779, 0.2531], ["Al", 0.1091, 0.8387, 0.2573], ["O", 0.9557, 0.2179, 0.7542], ["Al", 0.9033, 0.3324, 0.504], ["Al", 0.1346, 0.383, 0.7666], ["O", 0.7029, 0.5353, 0.5798], ["O", 0.5245, 0.4394, 0.3203], ["Al", 0.6379, 0.3765, 0.3513], ["O", 0.7648, 0.485, 0.3061], ["Al", 0.4115, 0.3738, 0.7974], ["Al", 0.3302, 0.4464, 0.6277], ["Al", 0.2402, 0.9172, 0.4484], ["Al", 0.1524, 0.7773, 0.3475], ["O", 0.7347, 0.747, 0.3063], ["O", 0.2791, 0.4238, 0.3723], ["Al", 0.6717, 0.5762, 0.2854], ["Al", 0.9454, 0.5296, 0.7661], ["O", 0.7647, 0.7497, 0.4093], ["O", 0.6507, 0.1528, 0.7923], ["O", 0.6175, 0.6897, 0.7458], ["Al", 0.6608, 0.3591, 0.578], ["Al", 0.2601, 0.785, 0.7604], ["O", 0.3158, 0.8832, 0.6008], ["Al", 0.4976, 0.2657, 0.6632], ["O", 0.7711, 0.1871, 0.4686], ["Al", 0.459, 0.8745, 0.5724], ["O", 0.9997, 0.7059, 0.393], ["O", 0.1762, 0.0288, 0.558], ["Al", 0.6775, 0.5985, 0.7916], ["O", 0.3071, 0.1943, 0.7959], ["Al", 0.3699, 0.0726, 0.5745], ["O", 0.8105, 0.3778, 0.7299], ["O", 0.0189, 0.4307, 0.3385], ["O", 0.4886, 0.0256, 0.5378], ["O", 0.8087, 0.7757, 0.8121], ["Al", 0.6594, 0.0784, 0.3492], ["Al", 0.3478, 0.5021, 0.4355], ["O", 0.1384, 0.8332, 0.1973], ["Al", 0.7478, 0.8433, 0.3582], ["Al", 0.4728, 0.6233, 0.5313], ["Al", 0.3499, 0.0956, 0.7589], ["O", 0.0585, 0.3849, 0.5323], ["Al", 0.3602, 0.3315, 0.3474], ["O", 0.3998, 0.736, 0.527], ["O", 0.9237, 0.9964, 0.6043], ["O", 0.8904, 0.2404, 0.6608], ["Al", 0.2546, 0.9161, 0.6573], ["Si", 0.1804, 0.3454, 0.531], ["O", 0.2328, 0.7556, 0.6925], ["O", 0.0834, 0.9045, 0.6417], ["O", 0.0854, 0.7277, 0.7798], ["O", 0.4734, 0.4376, 0.4371], ["O", 0.1534, 0.7397, 0.477], ["H", 0.1251, 0.2522, 0.258], ["H", 0.2146, 0.8221, 0.1854], ["H", 0.8979, 0.8517, 0.2762], ["H", 0.6511, 0.5021, 0.2027], ["H", 0.3385, 0.7833, 0.8801], ["H", 0.1083, 0.5474, 0.9053], ["H", 0.2123, 0.7857, 0.9026], ["H", 0.5831, 0.9248, 0.8829]]}, "structure_after_r2scan": {"lattice_angstrom": [[10.97, 0.0, 0.0], [-5.485, 9.5, 0.0], [0.0, 0.0, 27.378]], "sites_fractional": [["W", 0.1905, 0.6555, 0.0485], ["S", 0.8558, 0.3202, 0.9916], ["S", 0.8574, 0.3228, 0.1061], ["W", 0.3572, 0.9897, 0.0485], ["S", 0.0242, 0.6564, 0.9911], ["S", 0.0226, 0.6546, 0.1053], ["W", 0.1908, 0.1567, 0.0481], ["S", 0.8572, 0.8227, 0.9913], ["S", 0.8586, 0.8231, 0.1062], ["W", 0.3586, 0.49, 0.0493], ["S", 0.0235, 0.1564, 0.991], ["S", 0.0246, 0.1563, 0.1058], ["W", 0.5241, 0.8224, 0.0491], ["S", 0.1932, 0.4893, 0.9921], ["S", 0.1906, 0.4894, 0.1063], ["W", 0.5241, 0.3223, 0.0486], ["S", 0.1908, 0.9895, 0.9908], ["S", 0.1905, 0.991, 0.1053], ["W", 0.6912, 0.6565, 0.0489], ["S", 0.3583, 0.324, 0.9913], ["S", 0.3573, 0.3219, 0.106], ["W", 0.8577, 0.9893, 0.0487], ["S", 0.5244, 0.6563, 0.9917], ["S", 0.5252, 0.6565, 0.1066], ["W", 0.6903, 0.1556, 0.049], ["S", 0.3578, 0.8225, 0.9915], ["S", 0.3565, 0.8227, 0.1059], ["W", 0.8573, 0.4884, 0.0481], ["S", 0.5243, 0.1558, 0.9912], ["S", 0.5234, 0.1557, 0.1061], ["W", 0.0242, 0.8229, 0.0485], ["S", 0.6905, 0.4895, 0.9913], ["S", 0.6913, 0.4889, 0.1057], ["W", 0.0241, 0.3228, 0.0486], ["S", 0.6903, 0.9889, 0.9916], ["S", 0.6912, 0.9892, 0.1062], ["O", 0.1305, 0.4123, 0.8295], ["Al", 0.3358, 0.0565, 0.3455], ["Al", 0.67, 0.5885, 0.445], ["O", 0.0384, 0.684, 0.2956], ["O", 0.7594, 0.3108, 0.5473], ["O", 0.0514, 0.924, 0.4609], ["O", 0.5881, 0.41, 0.7925], ["Al", 0.4401, 0.8343, 0.3897], ["Al", 0.1461, 0.0713, 0.4982], ["Al", 0.5295, 0.9569, 0.8032], ["Si", 0.0185, 0.9345, 0.5921], ["O", 0.4668, 0.5867, 0.5949], ["Al", 0.9321, 0.2743, 0.2968], ["O", 0.4846, 0.2542, 0.5627], ["O", 0.4979, 0.555, 0.8235], ["O", 0.4384, 0.6924, 0.4311], ["Al", 0.8403, 0.375, 0.6693], ["Al", 0.4447, 0.6272, 0.7752], ["O", 0.3133, 0.4448, 0.7581], ["O", 0.237, 0.1587, 0.325], ["O", 0.6059, 0.9059, 0.6035], ["O", 0.1876, 0.5314, 0.4389], ["O", 0.3072, 0.1054, 0.4705], ["O", 0.4371, 0.2357, 0.3791], ["Al", 0.9773, 0.6291, 0.4544], ["Al", 0.9256, 0.5022, 0.2961], ["O", 0.3814, 0.8873, 0.4426], ["O", 0.9076, 0.4426, 0.8207], ["Al", 0.0541, 0.0597, 0.3131], ["Al", 0.3003, 0.7116, 0.4706], ["O", 0.2207, 0.3299, 0.5872], ["Al", 0.0717, 0.0026, 0.6977], ["O", 0.1289, 0.2164, 0.4966], ["O", 0.6248, 0.9083, 0.3732], ["O", 0.0503, 0.2073, 0.2833], ["O", 0.0003, 0.9206, 0.2683], ["Si", 0.1457, 0.5874, 0.6821], ["Al", 0.7432, 0.3284, 0.4304], ["O", 0.0748, 0.161, 0.6896], ["Al", 0.952, 0.8456, 0.4081], ["Al", 0.6492, 0.3027, 0.7661], ["O", 0.2379, 0.9243, 0.3005], ["O", 0.9435, 0.9042, 0.7409], ["O", 0.4693, 0.0041, 0.3515], ["O", 0.9117, 0.4472, 0.4564], ["O", 0.2259, 0.7366, 0.8687], ["O", 0.6964, 0.2554, 0.3705], ["Al", 0.8063, 0.1526, 0.8027], ["O", 0.8007, 0.1169, 0.3179], ["Al", 0.747, 0.9091, 0.6336], ["O", 0.2192, 0.9951, 0.7183], ["O", 0.7215, 0.744, 0.6469], ["O", 0.3668, 0.1084, 0.6416], ["O", 0.6723, 0.3346, 0.6433], ["O", 0.3742, 0.9643, 0.7825], ["O", 0.6647, 0.58, 0.2247], ["O", 0.8247, 0.6066, 0.7615], ["Si", 0.9257, 0.1562, 0.6979], ["Al", 0.7797, 0.6696, 0.5362], ["Al", 0.9432, 0.7778, 0.7806], ["O", 0.0256, 0.4685, 0.9082], ["O", 0.7005, 0.4666, 0.4084], ["Al", 0.4434, 0.2651, 0.4449], ["O", 0.9414, 0.9605, 0.3622], ["O", 0.2472, 0.5334, 0.6616], ["O", 0.5867, 0.2609, 0.4672], ["O", 0.6274, 0.6561, 0.5059], ["O", 0.1008, 0.5232, 0.7398], ["Al", 0.7625, 0.8676, 0.7566], ["O", 0.4989, 0.2174, 0.7262], ["O", 0.3981, 0.7566, 0.7771], ["O", 0.7934, 0.9908, 0.6965], ["Si", 0.9869, 0.385, 0.8567], ["O", 0.5019, 0.9206, 0.8652], ["Al", 0.6235, 0.1657, 0.5102], ["Al", 0.172, 0.5184, 0.3745], ["O", 0.7038, 0.9684, 0.7897], ["O", 0.209, 0.9373, 0.3873], ["Al", 0.606, 0.5817, 0.6271], ["O", 0.2611, 0.706, 0.3604], ["O", 0.322, 0.4769, 0.5056], ["O", 0.9332, 0.7994, 0.5591], ["O", 0.9959, 0.5373, 0.6566], ["O", 0.4677, 0.4196, 0.6567], ["O", 0.8819, 0.2158, 0.8588], ["O", 0.8278, 0.6235, 0.4816], ["O", 0.9072, 0.3758, 0.2551], ["Al", 0.107, 0.8365, 0.2575], ["O", 0.952, 0.2233, 0.7558], ["Al", 0.8981, 0.3342, 0.5056], ["Al", 0.1312, 0.3886, 0.7682], ["O", 0.6973, 0.5381, 0.5816], ["O", 0.5185, 0.4369, 0.3208], ["Al", 0.6333, 0.3789, 0.353], ["O", 0.7614, 0.4878, 0.3089], ["Al", 0.4082, 0.3784, 0.7995], ["Al", 0.326, 0.4509, 0.6302], ["Al", 0.2352, 0.9192, 0.4498], ["Al", 0.1473, 0.779, 0.3486], ["O", 0.7196, 0.7434, 0.3086], ["O", 0.2763, 0.4257, 0.3741], ["Al", 0.6672, 0.5764, 0.2868], ["Al", 0.9407, 0.5358, 0.7671], ["O", 0.7606, 0.7526, 0.4112], ["O", 0.6473, 0.1576, 0.7942], ["O", 0.6134, 0.6943, 0.7472], ["Al", 0.656, 0.3623, 0.5799], ["Al", 0.2553, 0.7873, 0.7648], ["O", 0.3131, 0.8874, 0.6038], ["Al", 0.4935, 0.2698, 0.6659], ["O", 0.7657, 0.1886, 0.4708], ["Al", 0.4544, 0.8772, 0.5745], ["O", 0.9945, 0.7072, 0.3946], ["O", 0.1719, 0.0306, 0.5599], ["Al", 0.6729, 0.6029, 0.7932], ["O", 0.3052, 0.1993, 0.7989], ["Al", 0.3662, 0.0751, 0.5769], ["O", 0.8062, 0.3827, 0.7314], ["O", 0.0162, 0.432, 0.3395], ["O", 0.4837, 0.0275, 0.5397], ["O", 0.8044, 0.779, 0.8135], ["Al", 0.6546, 0.08, 0.3513], ["Al", 0.3435, 0.5045, 0.4374], ["O", 0.134, 0.8243, 0.1978], ["Al", 0.7413, 0.844, 0.3595], ["Al", 0.4686, 0.6271, 0.5333], ["Al", 0.3462, 0.0996, 0.7617], ["O", 0.053, 0.3864, 0.5342], ["Al", 0.3542, 0.3312, 0.3481], ["O", 0.3947, 0.739, 0.5291], ["O", 0.9199, 0.9998, 0.6052], ["O", 0.888, 0.2471, 0.6624], ["Al", 0.2515, 0.9213, 0.6602], ["Si", 0.1764, 0.3486, 0.5332], ["O", 0.2295, 0.7618, 0.6957], ["O", 0.0796, 0.9091, 0.6441], ["O", 0.078, 0.732, 0.7806], ["O", 0.4698, 0.4412, 0.44], ["O", 0.1483, 0.7413, 0.4783], ["H", 0.1169, 0.2491, 0.2569], ["H", 0.1907, 0.7895, 0.184], ["H", 0.8974, 0.8567, 0.2707], ["H", 0.6677, 0.5137, 0.2027], ["H", 0.3288, 0.7935, 0.8742], ["H", 0.1041, 0.5641, 0.9032], ["H", 0.1911, 0.7965, 0.8804], ["H", 0.5761, 0.9372, 0.8874]]}, "definitions": "The barrier for holes is the channel's valence edge less the insulator's, and that for electrons is the insulator's conduction edge less the channel's. By our own rule, the glass's valence edge passes over one filled level for every 20 anions, which in oxides usually puts it 0.2 to 0.7 eV under the highest, and with nitrogen can put it further. Its conduction edge passes over up to as many empty levels that are spread over fewer than ten atoms.", "run_times": ["r²SCAN and HSE06 on the channel in our DFT code, 2 runs (3 to 12 atoms): 22 to 28 s each on 16 vCPUs (AMD EPYC, Intel Xeon).", "melt, quench and vibrations of the glass with PET-MAD, 6 runs (125 atoms): 2,697 to 4,099 s each on 4 vCPUs (AMD EPYC).", "r²SCAN relaxation of the glass in our DFT code, 6 runs (125 atoms): 99 to 333 s each on 16 vCPUs (AMD EPYC, Intel Xeon).", "levels of the glass in our DFT code, once with HSE06 and twice with dielectric-dependent PBE0, 6 runs (125 atoms): 133 to 356 s each on 16 vCPUs (AMD EPYC, Intel Xeon).", "melt and quench of the film with PET-MAD, 16 runs (147 atoms): 881 to 2,013 s each on 4 vCPUs (Intel Xeon).", "relaxation of the sheet on the film with PET-MAD and D3, 16 runs (183 atoms): 630 to 2,398 s each on 4 vCPUs (AMD EPYC).", "r²SCAN+rVV10 relaxation of the stack in our DFT code, 16 runs (183 atoms): 53 to 1,229 s each on 16 vCPUs (AMD EPYC, Intel Xeon)."]}